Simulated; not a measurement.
{"formula": "Na4ZnCr3O8", "space_group": "R-3m", "property": "relaxed structure and formation energy", "method": {"name": "r²SCAN+U (U = 1 eV on Cr)", "program": "dft", "known_error": "On oxides and halides with a U in our tests, it missed measured formation enthalpies by 0.03 eV per atom and volumes by 1% on average. Its competing phases and elements may have used any of our builds. Put on one zero, their energies agreed within 0.13 meV per atom in nine of ten, but about one magnetic run in fifty ended in another state."}, "notes": ["A learned potential took the relaxation's first steps, and DFT finished it. No distortion of lower symmetry was looked for, except any that an order of spins or orbitals brings, so the crystal may be unstable against one.", "The hull is built from a list of measured and predicted phases of these elements, in the same method. Most of those were relaxed by a learned potential and then loosely by DFT, which in a few left the potential's cell as it was.", "The energies of the metals with a U, and of O₂, F₂ and Cl₂, each have a shift that is fitted to measured formation enthalpies.", "The states at the Fermi level are averaged over about 0.1 eV.", "A label such as Na1 counts that element's sites, in the structure's order.", "The formation energy is relative to bcc Na, hcp Zn, Cr's fitted energy and O₂'s fitted energy.", "Our list of phases has no other structure of this formula, so none was compared.", "r²SCAN+U can choose the wrong magnetic order, or give one to a crystal that really has none."], "caution": "Some of these results are doubtful; see the notes after them.", "values": {"formation_energy_eV_per_atom": -2.086, "energy_above_hull_meV_per_atom": 37, "band_gap_eV": 0.0, "states_at_fermi_level_per_eV_per_atom": 0.34, "unenhanced_sommerfeld_coefficient_mJ_per_K2_per_mol_of_atoms": 0.8, "density_g_per_cm3": 4.47, "volume_Å3_per_atom": 10.24, "magnetic_order": "ferromagnetic", "kind_of_order_is_decided_in_this_method": true, "net_moment_μB_per_formula_unit": 8.0, "dimensions_of_bonding": 3, "is_polar": false, "nearest_neighbours_Å": {"Cr–O": 1.98, "Zn–O": 2.09, "Na–O": 2.29}, "neighbours": {"Na1": "6 O at 2.29 Å [NaO₆ octahedron, angles 77 to 103°]", "Na2": "6 O (2 at 2.34 and 4 at 2.38 Å) [NaO₆ octahedron, angles 79 to 101°]", "Zn": "6 O at 2.09 Å [ZnO₆ octahedron, angles 83 to 97°]", "Cr": "6 O (4 at 1.98 and 2 at 2.03 Å) [CrO₆ octahedron, angles 83 to 97°]", "O1": "3 Cr at 2.03 Å and 3 Na at 2.34 Å", "O2": "2 Cr at 1.98 Å, 1 Zn at 2.09 Å and 3 Na (1 at 2.29 and 2 at 2.38 Å)"}, "shortest_distances_of_other_pairs_Å": {"Na–Na": 2.99, "Zn–Cr": 2.99, "Cr–Cr": 2.99, "Na–Zn": 3.15, "Na–Cr": 3.15}, "lowest_mixture_of_other_formulas": [{"formula": "NaCrO2", "space_group": "R-3m", "share_of_atoms": 0.625, "formation_energy_eV_per_atom": -2.273, "structure_is_from": "the Materials Project"}, {"formula": "Na3CrO4", "space_group": "Pnma", "share_of_atoms": 0.25, "formation_energy_eV_per_atom": -1.956, "structure_is_from": "the Materials Project"}, {"formula": "ZnO", "space_group": "P6_3mc", "share_of_atoms": 0.125, "formation_energy_eV_per_atom": -1.71, "structure_is_from": "the Materials Project"}], "energy_above_that_mixture_meV_per_atom": 37}, "structure": {"cell": {"a": 5.99, "c": 15.813}, "sites": [["Na", "3a", 0, 0, 0], ["Na", "9e", 0.5, 0, 0], ["Zn", "3b", 0, 0, 0.5], ["Cr", "9d", 0.5, 0, 0.5], ["O", "6c", 0, 0, 0.2334], ["O", "18h", 0.1584, 0.8416, 0.1007]], "relaxed_in": "r²SCAN+U (U = 1 eV on Cr)", "before_relaxation": {"source": "a calculated one from the Alexandria database", "space_group": "C2/m", "cell": {"a": 10.521, "b": 6.134, "c": 6.411, "beta": 123.27}, "sites": [["Na", "2a", 0, 0, 0], ["Na", "2b", 0, 0.5, 0], ["Na", "4e", 0.25, 0.25, 0], ["Zn", "2c", 0, 0, 0.5], ["Cr", "2d", 0, 0.5, 0.5], ["Cr", "4f", 0.25, 0.25, 0.5], ["O", "4i", 0.2346, 0, 0.6963], ["O", "4i", 0.2666, 0, 0.2994], ["O", "8j", 0.0179, 0.2717, 0.3017]]}}, "notes_on_the_results": {"notes": ["The crystal's relaxation began in space group C2/m with 16 atoms in the primitive cell, and ended within 0.03 Å of the higher symmetry of space group R-3m.", "Through its 6 O, Na1 shares edges with 6 Na and 6 Cr, and corners with 6 Zn. Through its 6 O, Na2 shares edges with 6 Na, 2 Zn and 4 Cr, and corners with 6 Cr. Through its 6 O, Zn shares edges with 6 Na and 6 Cr, and corners with 6 Na. Through its 6 O, Cr shares edges with 6 Na, 2 Zn and 4 Cr, and corners with 6 Na.", "Occupations of the d shells' natural orbitals, out of 1 for each spin, with U = 1 eV on Cr: Cr, majority 0.98 × 2, 0.82, 0.36, 0.32 and minority 0.26, 0.25, 0.11, 0.10 × 2.", "The electrons with a U may settle in several states, and this is the lowest that a search found in this cell.", "Its Fermi level lies about 0.2 eV below a gap of about 2.6 eV, with 1 hole between them for every 16 atoms.", "The crystal comes out as a metal with its U, which suits insulators: a U favours moments, and an order of charges or orbitals that would open a gap can be missed."]}, "run_times": {"relaxation_and_ground_state": ["The learned potential PET-OMat, first guess at the structure, which DFT may not use (16 atoms): 11 s on 4 vCPUs (Intel Xeon).", "r²SCAN+U single point, 13 runs (16 atoms): from 7 s (36 k-points, spin-polarised, light settings) to 54 s (60 k-points, spin-polarised) on 4 vCPUs (Intel Xeon), summing to 5.8 min.", "r²SCAN+U single point, 11 runs (spin-polarised, light settings): from 6 s (16 atoms, 120 k-points) to 81 s (64 atoms, 50 k-points) on 16 vCPUs, summing to 4.8 min.", "r²SCAN+U search for the lowest filling of the orbitals, 2 runs (16 atoms, 16 k-points, spin-polarised, light settings): 16 to 53 s each on 4 vCPUs (Intel Xeon).", "r²SCAN+U relaxation, 9 runs (spin-polarised): from 58 s (32 atoms, 120 k-points, 8 steps) to 17 min (64 atoms, 392 k-points, 2 steps) on 16 vCPUs, summing to 47 min.", "r²SCAN+U single point with band energies, 2 runs (16 atoms, 1,568 k-points, spin-polarised): 2.1 min (bands at 400 k-points) and 2.2 min (bands at 69 k-points) on 16 vCPUs (Intel Xeon).", "Together these used 15 vCPU-hours."]}}